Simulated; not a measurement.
{"formula": "Ca2Pd3Bi", "space_group": "R-3m", "property": "optical response and colour of a metal", "method": {"name": "r²SCAN", "program": "dft", "known_error": "In our tests on 21 metals, its reflectance near 633 nm missed the measured one by 4 percentage points in the median, but by 19 to 28 in copper, TiN and AuAl₂, and in an earlier test by 38 in VN."}, "notes": ["The spectrum is that of independent particles, without local fields or spin–orbit coupling. The free electrons' damping isn't calculated, but taken as 0.1 eV. The transitions between bands are smeared by 0.1 eV, and their lifetimes, which would smooth peaks and dips, are left out.", "A reflectance is a flat surface's at normal incidence, and the colour is that of its mirror reflection in daylight. They and ε are means over polarisations. The film is free-standing and has that mean ε, and the sunlight is AM1.5G. The sphere is far smaller than the wavelength, and a value for a range is a mean over photon energy.", "The lowest plasmon is taken as the first energy at which ε₁ rises through zero with an ε₂ under 2, or under 5 if that zero is sharp. The strongest peak of energy loss can lie far higher. Over 8 eV ε₁ often grazes zero, so the plasmon can be many eV wide, and another zero could have counted. Its energy hasn't been tested against measurement."], "structure": {"cell": {"a": 5.691, "c": 13.555}, "sites": [["Ca", "6c", 0, 0, 0.3774], ["Pd", "9d", 0.5, 0, 0.5], ["Bi", "3a", 0, 0, 0]], "relaxed_in": "r²SCAN", "starting_structure": "a calculated one from the Alexandria database"}, "values": {"unscreened_plasma_energy_of_free_electrons_eV": 4.71, "least_unscreened_plasma_energy_over_polarisations_eV": 3.85, "polarisation_of_plasmon_and_onset": "along c", "lowest_plasmon_eV": 9.49, "interband_onset_eV": null, "reflectance_percent": {"450 nm": 53, "550 nm": 59, "633 nm": 62, "650 nm": 62}, "permittivity_at_633_nm": {"ε1": -8.3, "ε2": 13}, "interband_ε2": {"0.5 eV": 65, "0.75 eV": 50, "1 eV": 42, "1.25 eV": 23, "1.5 eV": 14, "2 eV": 12, "3 eV": 6.4, "5 eV": 6.4}, "plasmonic_quality_−ε1/ε2_at_633_nm": 0.66, "colour_CIELAB": {"L*": 82, "a*": 0, "b*": 7, "C*": 7}, "sunlight_absorbed_by_an_opaque_piece_percent": 35, "daylight_through_a_10_nm_film_percent": 39, "width_of_hyperbolic_range_eV": 0.0, "absorption_of_a_small_sphere_in_water_um2_per_um3": {"400 to 700 nm": 28, "700 to 1350 nm": 6.0}, "mean_interband_ε2_from_800_to_2500_nm": 37}, "ground_state": {"method": "r²SCAN", "program": "dft", "energy_above_hull_meV_per_atom": 85, "magnetic_order": "none"}, "notes_on_the_results": {"notes": ["The free electrons' plasma energy is 4.71 eV (3.9 across c and 6.1 along c). The plasmon is given for light polarised along c, where the crystal conducts best. That polarisation's ε₁ first rises through zero at 4.39 eV, but with an ε₂ of 4.5 that is too damped to count as a plasmon. With such a loss a zero counts only if its width is under a fifth of its energy, and this one's width is 1.49 eV. The lowest zero that is sharp, or has little loss, is the plasmon at 9.49 eV.", "Up to 8 eV, the mean ε₂ of the transitions between bands has a local peak of 6.8 at 4.9 eV. For light polarised along c, the ε₂ of the transitions between bands is already over 1 at 0.3 eV, the lowest energy that is looked at, so no onset is given. A clear window, in which it stays under 1 just above the plasmon, is looked for only where the plasmon lies under 5 eV.", "At 633 nm, by axis, ε is −3.5 + 14i across c and −18 + 10i along c. Depending on the polarisation, it reflects 53% across c and 81% along c, a contrast of 27 points by the unrounded values.", "The absorption of a small sphere of it in water has no strong, clear peak between 0.5 and 5 eV, but rises to 70 μm² per μm³ by 5 eV. The sphere's plasmon needs ε₁ near −3.5 and a small ε₂.", "From 6.91 eV to 7.73 eV, ε₁ is negative for one polarisation and positive for another, and that is the widest of several such stretches. But to count as hyperbolic it has to be larger in size than ε₂ in both, and no such range is 0.05 eV wide. Within that stretch it comes nearest at 7.52 eV, where ε is 0.31 + 3.4i across c and −0.90 + 3.2i along c."]}, "run_times": {"this_property": ["r²SCAN single point with independent-particle optics (6 atoms, 8×8×8 k-mesh, 108 bands, k·p interpolation between the k-points): 88 s on 4 vCPUs (Intel Xeon)."]}}